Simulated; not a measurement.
{"film": "amorphous InGaZnO₄ (cooled at 270 K/ps)", "defect": "one H in an oxygen vacancy", "method": "Plane-wave PAW DFT in VASP 6.6.1, with the potentials In_d, Ga_d_GW, Zn, O and H, at 450 eV, in a periodic amorphous cell of about 72 metal atoms, made self-consistent at the one k-point (¼, ¼, ¼). Each run begins with a rough one in PBEsol, which in a charged cell gives a BRMIX warning, as it starts from neutral atoms. Every run is a single point at a structure that r²SCAN relaxed in our DFT code, in a cell that a learned potential had quenched. A defect's structure is a minimum from a search about one site. It needn't be the lowest there, nor its charge the stable one. The cell has one defect for about 100 O, and a uniform background cancels any charge. Its O are matched to the perfect film's by the least movement, which also names any vacant site, and a distance from the defect is from the nearest of that site and its H. r²SCAN and LAK are meta-GGAs, and HSE06 is a screened hybrid. A shift is a core electron's binding energy, as XPS sees it, less its element's mean in the perfect cell. An initial-state shift has no hole, and is that of the depth of r²SCAN's 1s level, for the metals too. A shift with the hole comes from the cost in total energy of taking an electron from one atom's O 1s, In 3d, Ga 2p or Zn 2p shell and out of the cell, while the valence electrons relax, without spin, and the atoms and the other core electrons are held. That cost less the 1s level's depth is set against its mean over eight O, or two atoms of that metal, drawn at random from the perfect cell, and the difference is added to the initial-state shift. A defect's cell is aligned with the perfect one on the levels of the half of the atoms that lie furthest from the defect. The atoms described are any hydroxyl's O, the nearest metal to any H on metal and, where electrons are trapped, the nearby metal or pair of metals whose spheres gain most s electrons in r²SCAN. Beside an H, those must also match the metals that hold the electrons in our DFT code. If that leaves no O or no metal, the most changed one is added, which is that within 4 Å whose 1s level the defect moves most, up or down. In, Ga and Zn count as bonded to O within 2.65, 2.35 and 2.5 Å, and to H within 2.45, 2.2 and 2.25, and H to O within 1.3.", "film's_making": "The film is modelled by 8 cubic, periodic and stoichiometric cells of 168 atoms, with no surface and no hydrogen of their own. A learned potential cooled each from a melt, at 270 K/ps from 1,900 to 700 K, at no pressure. r²SCAN relaxed the cells to zero pressure, though a cube keeps a shear stress of about 1 GPa, and aged them: it put a vacancy (neutral, and +2) or a proton at each O, or a hydride beside each metal atom, relaxed, undid that and relaxed again, and kept any form that was over 0.04 eV lower with no O–O or metal–metal bond. A wider search can still find lower ones. A sputtered or ALD film isn't made so, and its structure may differ.", "known_errors": "An initial-state shift can have the wrong sign beside a defect: in our first 450 or so defects, r²SCAN's hole added 0.4 to 1.0 eV at a hydroxyl, and took 0.3 to 1.0 eV from a metal with trapped electrons, 0.2 ± 0.1 from a hydride's metal and 0.1 ± 0.2 from an O beside a vacancy. Beside a charged defect that was alone, with no free carriers, the shifts would be roughly 0.2 eV higher for each positive charge and lower for each negative one, which can be 100% of them, and that isn't added. The few drawn atoms leave the zero of the shifts with a hole unsure by about 0.04 eV, or 8% of a shift of 0.5 eV. In five defects' cells, a cutoff of 600 eV or four k-points moved r²SCAN's shifts by at most 0.01 eV, or 2% of their mean size. Between gases, such shifts were within about 5% of those of PySCF with all electrons, though each metal had only two or three gases. No larger cell was tried, and no second code has repeated a film.", "lab_check": "Against hydroxyls' measured O 1s shifts in eight crystalline hydroxides and oxyhydroxides, r²SCAN's were 14% (0.16 eV) off on average, mostly too small, which passes our bar of 25%. LAK's and HSE06's were 12% off. In amorphous InGaZnO₄, ZnGa₂O₄ and ZnAl₂O₄, seven separations of O 1s from a metal's line, less the same in that metal's own oxide, were 92% (0.23 eV) off in r²SCAN, which misses that bar, though the sources themselves scatter by 0.1 to 0.3 eV. The shifts of metal–metal bonds in GaSe and InSe had the right sign and were 33% too small, but are too few for a test. No shift at a vacancy or a hydride was checked.", "series": "XPS shifts: single H atoms in oxygen vacancies in amorphous InGaZnO₄ (cooled at 270 K/ps)", "cell": {"name": "cell 6, site 100", "atoms_with_no_defect": "In24 Ga24 Zn24 O96", "side_Å": 12.91, "film's_density_g/cm³": 5.75}, "charge": "−1", "hydrogen_is": "H on metal", "metals_about_the_vacant_site_in_the_perfect_film": "In2GaZn", "atoms_within_4_Å_of_the_defect_or_described_below,_by_their_numbers_in_this_cell,_xyz_in_Å": "the vacant site: -0.94 0.28 -0.33; H 167: 0.00 0.00 0.00; Ga 29: 0.70 1.19 -0.81; In 9: -2.15 -0.12 -1.64; Zn 64: -2.27 0.59 0.88; In 7: 0.33 -1.64 1.06; O 142: 2.06 1.38 0.40; O 112: -1.14 2.12 1.39; O 74: 1.08 0.18 -2.32; O 121: -1.73 -1.44 1.40; O 108: -1.15 -1.94 -1.86; O 97: 0.79 -0.28 2.64; O 157: 1.53 -2.24 -0.60; O 81: 0.02 2.79 -1.52; Zn 69: 0.68 -1.75 -2.43; Ga 32: 2.33 0.46 2.00; O 161: -1.95 1.32 -3.31; Ga 34: -1.65 2.83 -2.35; O 95: -2.77 3.10 -0.89; Zn 65: 3.26 -1.41 -0.46; O 110: 3.15 -1.10 1.44; Zn 59: -1.98 3.73 0.75; O 109: -4.10 1.63 1.21; O 106: -3.81 -0.93 -2.57", "about_this_form": ["A wider search in r²SCAN has since found a lower form at this site and charge.", "In r²SCAN this form's highest filled level lies over the conduction edge or within 0.3 eV of it, so in a larger cell the band may take its electrons.", "Its H is bonded as at charge +1, and metals nearby trap the two further electrons. Except in Ga-rich films with no In, such forms nearly always lie over their site's form at +1 in HSE06, even with the Fermi level at the conduction edge.", "The film doesn't go back once this defect is undone, so its changes include a lasting rearrangement."], "atoms": [{"line": "O 1s of atom 112", "is": "the most changed O within 4 Å", "neighbours_(and_how_many_O_each_metal_has)": "Zn at 1.93 Å (4 O), Zn at 1.97 Å (3 O), In at 2.01 Å (4 O)", "from_the_defect_Å": 2.52, "in_the_perfect_film": "Ga at 1.93 Å (4 O), Zn at 1.97 Å (4 O), In at 2.06 Å (4 O), Zn at 2.19 Å (5 O)", "moved_from_there_Å": 0.23, "initial-state_shift_in_r²SCAN_eV": -0.24, "of_which_the_change_from_the_perfect_film_eV": -0.81, "shift_with_the_hole_eV": {"r²SCAN": -0.46, "LAK": -0.46, "HSE06": -0.49}}, {"line": "Ga 2p of atom 29", "is": "the nearest metal to an H on metal", "neighbours": "O at 1.83, 1.86 and 1.87 Å; H at 1.60 Å; nearest metal In at 3.25 Å", "from_the_defect_Å": 1.6, "in_the_perfect_film": "O at 1.81, 1.83, 1.86 and 1.93 Å; nearest metal Zn at 2.98 Å", "moved_from_there_Å": 1.1, "initial-state_shift_in_r²SCAN_eV": 0.29, "of_which_the_change_from_the_perfect_film_eV": 0.13, "shift_with_the_hole_eV": {"r²SCAN": 0.03, "LAK": 0.0, "HSE06": 0.03}}, {"line": "In 3d of atom 9", "is": "a metal with a share of the trapped electrons", "neighbours": "O at 2.07, 2.09 and 2.21 Å; nearest metal Zn at 2.63 Å", "from_the_defect_Å": 1.83, "in_the_perfect_film": "O at 2.07, 2.08, 2.11, 2.14 and 2.20 Å; nearest metal Zn at 2.89 Å", "moved_from_there_Å": 0.96, "s_electrons_gained_in_r²SCAN": 0.23, "initial-state_shift_in_r²SCAN_eV": -0.43, "of_which_the_change_from_the_perfect_film_eV": -0.13, "shift_with_the_hole_eV": {"r²SCAN": -0.92, "LAK": -0.96, "HSE06": -1.01}}, {"line": "Zn 2p of atom 64", "is": "a metal with a share of the trapped electrons", "neighbours": "O at 1.97, 2.13 and 2.17 Å; nearest metal In at 2.63 Å", "from_the_defect_Å": 1.83, "in_the_perfect_film": "O at 2.00, 2.03, 2.06, 2.19 and 2.43 Å; nearest metal Zn at 2.92 Å", "moved_from_there_Å": 0.31, "s_electrons_gained_in_r²SCAN": 0.07, "initial-state_shift_in_r²SCAN_eV": 0.52, "of_which_the_change_from_the_perfect_film_eV": 0.17, "shift_with_the_hole_eV": {"r²SCAN": -0.07, "LAK": -0.07, "HSE06": -0.11}}], "other_atoms_within_4_Å": {"columns": "the atom (and its neighbours), its distance from the defect in Å, its initial-state shift in r²SCAN, and the change in that from the perfect film, in eV", "rows": ["In 7 (4 O and 1 H, was 6 O) 1.98 0.33 0.04", "O 142 (InGa2) 2.51 0.03 -0.15", "O 74 (Ga2Zn, was InGaZn) 2.57 -0.03 0.53", "O 121 (In2Zn2) 2.57 -0.31 0.27", "O 108 (In2Zn, was In3Zn) 2.70 -0.67 -0.39", "O 97 (InGaZn) 2.77 0.03 0.08", "O 157 (In2Zn2) 2.77 0.17 0.03", "O 81 (InGa2) 2.94 0.49 -0.06", "Zn 69 (5 O) 3.07 -0.30 -0.21", "Ga 32 (4 O) 3.11 0.10 0.08", "O 161 (InGaZn) 3.31 -0.25 -0.26", "Ga 34 (4 O) 3.33 -0.02 -0.04", "O 95 (Ga2Zn) 3.41 -0.01 -0.15", "Zn 65 (4 O) 3.58 0.16 0.18", "O 110 (InGaZn) 3.63 0.23 0.24", "Zn 59 (4 O) 3.76 0.01 -0.29", "O 109 (Ga2Zn2) 3.77 0.24 -0.15", "O 106 (InGaZn) 3.83 -0.42 -0.36"]}, "initial-state_shifts_in_r²SCAN_of_the_cell's_95_O": {"mean_change_from_the_perfect_film_of_the_13_within_4_Å_eV": -0.09, "greatest_eV": {"here": 0.81, "at_the_same_sites_in_the_perfect_film": 0.85}, "number_over_+0.8_eV": {"here": 1, "at_the_same_sites_in_the_perfect_film": 1}}, "rough_addition_to_the_shifts_beside_the_defect_if_it_were_alone,_with_no_background_or_free_carriers,_as_a_point_charge_in_the_film's_calculated_static_permittivity_eV": -0.21, "mean_seconds_for_one_hole_on_16_vCPUs,_with_the_last_two_starting_from_r²SCAN's_orbitals": {"the start in PBEsol": 270, "r²SCAN": 434, "LAK": 615, "HSE06": 3269}, "run_times": ["r²SCAN ground state, with core levels and field gradients, in VASP, 2 runs (168 atoms): 533 to 670 s each on 16 vCPUs (Intel Xeon).", "single points with a core hole in r²SCAN, then LAK, then HSE06, in VASP, 4 runs (168 atoms): 3,781 to 5,354 s each on 16 vCPUs (AMD EPYC, Intel Xeon).", "LAK ground state, with core levels and field gradients, in VASP (168 atoms): 681 s on 16 vCPUs (Intel Xeon).", "HSE06 ground state, with core levels and field gradients, in VASP (168 atoms): 3,784 s on 16 vCPUs (Intel Xeon)."]}